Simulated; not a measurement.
{"material": "amorphous W₅₀B₃₇Si₈Ta₅", "nominal_atomic_percent": {"B": 37.0, "Si": 8.0, "Ta": 5.0, "W": 50.0}, "how_its_cells_were_made": "The learned potential PET-MAD-S 1.6 cooled 6 melts of about 100 atoms (starting temperature 4500 K) at 120 K/ps, with its pressure corrected to DFT's, to 45% of their starting temperature, and then to 300 K in a few ps. VASP, in r²SCAN at one k-point, without spin, then relaxed each glass's atoms and volume at 0 K. So fast a quench leaves more disorder than a real glass has, and the composition may really crystallise or unmix.", "cell": "Number 3 of 6. One cell's values scatter about the glass's.", "atoms_in_the_cell": {"B": 37, "Si": 8, "Ta": 5, "W": 50}, "structure": {"method": "A learned potential's quench, relaxed in r²SCAN by VASP.", "cubic_cell_side_angstrom": 10.727, "positions_angstrom": {"B": [[4.21, 4.25, 1.71], [4.78, 5.16, 9.17], [9.8, 5.1, 7.94], [2.69, 2.67, 10.52], [9.74, 9.23, 6.29], [1.44, 9.98, 4.47], [1.63, 2.81, 3.18], [0.54, 6.74, 2.78], [8.71, 1.72, 8.79], [4.41, 6.65, 4.94], [3.61, 9.1, 0.75], [5.84, 5.57, 5.53], [5.52, 1.72, 3.81], [8.7, 6.48, 8.24], [9.25, 0.64, 1.38], [3.54, 5.85, 1.88], [5.21, 0.77, 9.61], [9.16, 7.74, 5.61], [6.54, 10.21, 7.03], [4.34, 0.94, 2.66], [5.6, 9.04, 6.26], [6.67, 9.13, 2.59], [7.05, 2.76, 1.22], [9.82, 8.0, 2.53], [7.29, 5.49, 4.17], [8.0, 5.17, 0.47], [8.95, 2.34, 1.16], [8.09, 4.8, 8.34], [6.18, 3.0, 2.71], [9.24, 4.19, 4.88], [8.87, 2.43, 4.47], [10.29, 1.98, 8.36], [4.22, 9.77, 9.77], [0.83, 10.1, 9.09], [1.61, 5.45, 1.81], [1.94, 3.76, 4.69], [2.0, 6.91, 9.85]], "Si": [[2.59, 1.56, 7.18], [8.61, 8.06, 9.45], [0.57, 2.35, 6.35], [2.1, 7.03, 6.3], [6.41, 7.96, 0.51], [0.4, 5.58, 9.57], [7.6, 0.79, 5.55], [1.63, 9.93, 0.47]], "Ta": [[4.25, 7.37, 10.09], [6.47, 7.65, 4.67], [8.48, 9.34, 0.97], [0.74, 3.53, 0.91], [7.54, 0.97, 2.85]], "W": [[9.41, 3.71, 9.92], [5.43, 10.27, 4.19], [9.35, 6.34, 4.02], [4.2, 2.82, 8.72], [2.65, 0.67, 9.54], [0.13, 8.2, 10.22], [2.62, 5.6, 8.18], [6.81, 3.35, 4.89], [8.51, 9.25, 4.02], [4.38, 10.5, 7.45], [2.18, 1.19, 4.71], [2.52, 8.59, 8.41], [7.62, 6.77, 2.19], [8.94, 3.1, 6.93], [4.82, 2.38, 0.74], [5.29, 5.28, 3.35], [6.0, 4.25, 7.36], [10.09, 0.45, 5.06], [9.99, 6.1, 1.09], [2.94, 9.8, 2.81], [10.54, 7.31, 7.47], [4.88, 7.03, 7.17], [2.3, 1.36, 1.63], [10.54, 1.07, 10.4], [0.11, 10.02, 2.44], [9.43, 10.25, 8.34], [3.5, 8.8, 5.3], [10.4, 1.87, 2.85], [1.34, 3.19, 8.71], [2.07, 7.57, 1.28], [6.7, 6.48, 8.95], [8.37, 3.97, 2.62], [0.33, 4.55, 3.41], [1.18, 10.01, 6.79], [0.55, 4.89, 6.11], [2.97, 4.83, 10.69], [5.75, 5.4, 0.68], [4.67, 2.02, 5.89], [3.83, 3.06, 3.52], [7.53, 1.09, 10.54], [5.36, 10.33, 1.07], [6.78, 3.65, 9.78], [3.69, 4.67, 5.84], [6.69, 1.45, 7.83], [4.68, 7.78, 2.51], [7.72, 8.36, 7.07], [8.06, 5.7, 6.26], [0.51, 8.14, 4.6], [6.42, 9.46, 9.25], [2.48, 6.17, 3.87]]}}, "density": {"method": "The volume that VASP's r²SCAN gave after the learned potential's quench.", "known_error": "Against 31 measured amorphous metals it was 3% high on average, and its root-mean-square error in a change was 9%.", "g_per_cm3": 14.4}, "resistivity": {"method": "Calculated by the Kubo–Greenwood formula, in r²SCAN without spin, by our plane-wave PAW DFT code, at 500 eV on a shifted 3×3×3 mesh. The formula's delta function is broadened to a half-width of 0.1 eV at 1/e of its height. The conductivity is averaged over the axes. The structure is VASP's relaxed one, with no thermal motion, so the temperature enters only by the Fermi function. Spin–orbit coupling, localisation beyond the cell, and a real sample's impurities, voids and surfaces are left out.", "known_error": "It narrowly missed our bar on 93 measured amorphous metals with under 40% of Mn, Fe and Co. It was about 10% low on average, and the root-mean-square error of the logarithm was 26% (32% among films), against 53% for one constant. By a split made afterwards, the 71 that are based on transition metals give 21% against 28%, with 83% of clearly different pairs in the right order, where our bar is 85%. All ten that measure over 300 µΩ cm came out at 0.4 to 0.7 of that. Only one of the 93 held nitrogen, and none was a boride or phosphide of an early transition metal.", "at_300_k_microohm_cm": 164.0, "at_other_broadenings_microohm_cm": {"0.05 eV": 176.0, "0.2 eV": 166.0, "0.4 eV": 169.0}, "notes_on_the_results": {"cautions": ["Among the checked alloys that were calculated at 100 to 200 µΩ cm, one constant did as well as this method (22%), so a small difference from another such alloy may not be real."]}}, "density_of_states": {"method": "Our sums over the same levels, in r²SCAN without spin, by our plane-wave PAW DFT code, each broadened by exp(−x²/s²) with s = 0.15 eV, and counting both spins.", "known_error": "It wasn't checked against measurements. A measured Sommerfeld coefficient is larger than the bare one, by the electrons' coupling to vibrations and spins.", "at_the_fermi_level_per_ev_and_atom": 0.41}, "run_times": ["r²SCAN ground state and Kubo–Greenwood sums in our DFT code (100 atoms): 152 s on 16 vCPUs (AMD EPYC)."]}